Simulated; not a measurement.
{"series": "Hf0.5Zr0.5O2 with 4 X on cation sites and 2 anion vacancies, in a cell of 32 formula units, stress-free", "what_changes": "the element X", "about": "These values are gathered from the members' own records, and the series may have further members that aren't given here. A pair of members is compared in the methods that have both. The methods disagree on it if two put it in opposite orders, each by more than any stated margin, and it's otherwise too close to tell if one is within that margin. Signs are counted likewise. A percentage is null where the mean size is within the margin. Agreement between methods doesn't show that they're right.", "quantities": [{"quantity": "the monoclinic (P2₁/c) phase's energy over the polar phase's, in meV per formula unit"}, {"quantity": "the tetragonal (P4₂/nmc) phase's energy over the polar phase's, in meV per formula unit"}, {"quantity": "the polar phase's gap, in eV", "methods_and_checks": ["DFT, from structures that the learned potential PET-MAD proposed. Each semilocal functional has its own relaxations, and any other method is a single point on those of r²SCAN+rVV10. The gap counts a defect's level. The nearest checks against measurements follow. The HSE06 gap, against a film of Hf0.5Zr0.5O2: 6% too high on 1 value (mark 10%). This met our marks."], "agreement": {"margin": 0.03, "all methods": {"on_each_pair's_order": {"agree": 161, "disagree": 17, "too_close_to_tell": 75}}, "PBEsol against r²SCAN+rVV10": {"on_each_pair's_order": {"agree": 173, "disagree": 4, "too_close_to_tell": 76}, "mean_difference": -0.496, "mean_absolute_difference_as_percent_of_the_mean_size": 13.0}, "HSE06 against r²SCAN+rVV10": {"on_each_pair's_order": {"agree": 198, "disagree": 3, "too_close_to_tell": 52}, "mean_difference": 1.16, "mean_absolute_difference_as_percent_of_the_mean_size": 30.4}, "r²SCAN against r²SCAN+rVV10": {"on_each_pair's_order": {"agree": 171, "disagree": 0, "too_close_to_tell": 60}, "mean_difference": 0.0464, "mean_absolute_difference_as_percent_of_the_mean_size": 1.2}, "LDA against r²SCAN+rVV10": {"on_each_pair's_order": {"agree": 154, "disagree": 13, "too_close_to_tell": 64}, "mean_difference": -0.525, "mean_absolute_difference_as_percent_of_the_mean_size": 13.8}}}, {"quantity": "the barrier to uniform reversal by the tetragonal structure, in meV per formula unit"}, {"quantity": "the barrier to uniform reversal across the cation planes, in meV per formula unit"}, {"quantity": "the barrier on the lowest free path found, in meV per formula unit"}, {"quantity": "the polarisation that reverses by the tetragonal structure, in μC/cm²", "methods_and_checks": ["DFT, from structures that the learned potential PET-MAD proposed. Each semilocal functional has its own relaxations, and any other method is a single point on those of r²SCAN+rVV10. The nearest checks against measurements follow, for r²SCAN+rVV10. The polarisation by the tetragonal route, against spontaneous ones inferred from Y-doped HfO2 films: 12% off on 3 values (mark 20%). This met our marks. That polarisation, against √3 times the remanent one of (111) HfO2 films with Ce, Y or Zr: 2.1 times as large on 5 values (mark 20%); the changes are 46% off; 2 of 2 go the right way. This missed our marks. A remanent value counts only the part of a film that is polar and switches."], "agreement": {"all methods": {"on_each_pair's_order": {"agree": 16, "disagree": 7, "too_close_to_tell": 5}}, "r²SCAN against r²SCAN+rVV10": {"on_each_pair's_order": {"agree": 21, "disagree": 3, "too_close_to_tell": 4}, "mean_difference": -2.05, "mean_absolute_difference_as_percent_of_the_mean_size": 5.0}, "PBEsol against r²SCAN+rVV10": {"on_each_pair's_order": {"agree": 24, "disagree": 0, "too_close_to_tell": 4}, "mean_difference": 0.462, "mean_absolute_difference_as_percent_of_the_mean_size": 1.2}, "LDA against r²SCAN+rVV10": {"on_each_pair's_order": {"agree": 8, "disagree": 3, "too_close_to_tell": 4}, "mean_difference": 1.5, "mean_absolute_difference_as_percent_of_the_mean_size": 4.5}}}, {"quantity": "the polarisation that reverses across the cation planes, in μC/cm²", "methods_and_checks": ["DFT, from structures that the learned potential PET-MAD proposed. Each semilocal functional has its own relaxations, and any other method is a single point on those of r²SCAN+rVV10. The nearest checks against measurements follow, for r²SCAN+rVV10. The polarisation by the tetragonal route, against spontaneous ones inferred from Y-doped HfO2 films: 12% off on 3 values (mark 20%). This met our marks. That polarisation, against √3 times the remanent one of (111) HfO2 films with Ce, Y or Zr: 2.1 times as large on 5 values (mark 20%); the changes are 46% off; 2 of 2 go the right way. This missed our marks. A remanent value counts only the part of a film that is polar and switches."], "agreement": {"all methods": {"on_each_pair's_order": {"agree": 156, "disagree": 12, "too_close_to_tell": 42}}, "r²SCAN against r²SCAN+rVV10": {"on_each_pair's_order": {"agree": 175, "disagree": 1, "too_close_to_tell": 34}, "mean_difference": 0.695, "mean_absolute_difference_as_percent_of_the_mean_size": 1.0}, "PBEsol against r²SCAN+rVV10": {"on_each_pair's_order": {"agree": 172, "disagree": 1, "too_close_to_tell": 37}, "mean_difference": -0.0762, "mean_absolute_difference_as_percent_of_the_mean_size": 0.4}, "LDA against r²SCAN+rVV10": {"on_each_pair's_order": {"agree": 62, "disagree": 8, "too_close_to_tell": 8}, "mean_difference": 1.38, "mean_absolute_difference_as_percent_of_the_mean_size": 2.4}}}]}